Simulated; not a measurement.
{"series": "The ions of P(tBu)X2, in the gas", "what_changes": "the ligand X", "about": "These values are gathered from the members' own records, and the series may have further members that aren't given here. A pair of members is compared in the methods that have both. The methods disagree on it if two put it in opposite orders, each by more than any stated margin, and it's otherwise too close to tell if one is within that margin. Signs are counted likewise. A percentage is null where the mean size is within the margin. Agreement between methods doesn't show that they're right.", "quantities": [{"quantity": "the vertical ionisation energy, in eV", "methods_and_checks": ["Single points in PySCF, in a triple-zeta basis with diffuse functions (quadruple zeta for CCSD(T)), on ωB97X-D3(BJ) structures, with a shared spin–orbit shift and, unless the value is vertical, zero-point energy. A member may never have been made. The check that follows covers only the members that are marked as within it. On 58 measured vertical ionisation energies of main-group molecules (all closed-shell, and mostly halides, hydrides and organics), ωB97M-V is off by a mean of 0.14 eV (1.3%), which passes the limit of 3% that was set beforehand, as do its trends."], "members": [{"member": "PH2(tBu) (X = H)", "note": "It's within the check.", "ωB97M-V": 9.23, "PBE0-D3(BJ)": 9.05, "r²SCAN-D4": 8.99, "B2GP-PLYP-D3(BJ)": 9.15, "CCSD(T)": 9.3}, {"member": "PMe2(tBu) (X = Me)", "note": "It's within the check.", "ωB97M-V": 8.21, "PBE0-D3(BJ)": 8.02, "r²SCAN-D4": 7.96, "B2GP-PLYP-D3(BJ)": 8.13, "CCSD(T)": 8.28}, {"member": "P(tBu)Cl2 (X = Cl)", "note": "It's within the check.", "ωB97M-V": 9.25, "PBE0-D3(BJ)": 9.06, "r²SCAN-D4": 8.91, "B2GP-PLYP-D3(BJ)": 9.19, "CCSD(T)": 9.33}], "agreement": {"margin": 0.05, "all methods": {"on_each_member's_sign": {"agree": 3, "disagree": 0}, "on_each_pair's_order": {"agree": 2, "disagree": 0, "too_close_to_tell": 1}}, "PBE0-D3(BJ) against ωB97M-V": {"on_each_member's_sign": {"agree": 3, "disagree": 0}, "on_each_pair's_order": {"agree": 2, "disagree": 0, "too_close_to_tell": 1}, "mean_difference": -0.187, "mean_absolute_difference_as_percent_of_the_mean_size": 2.1, "mean_absolute_difference_in_changes_between_members_as_percent_of_their_mean_size": 1.0}, "r²SCAN-D4 against ωB97M-V": {"on_each_member's_sign": {"agree": 3, "disagree": 0}, "on_each_pair's_order": {"agree": 2, "disagree": 0, "too_close_to_tell": 1}, "mean_difference": -0.277, "mean_absolute_difference_as_percent_of_the_mean_size": 3.1, "mean_absolute_difference_in_changes_between_members_as_percent_of_their_mean_size": 9.6}, "B2GP-PLYP-D3(BJ) against ωB97M-V": {"on_each_member's_sign": {"agree": 3, "disagree": 0}, "on_each_pair's_order": {"agree": 2, "disagree": 0, "too_close_to_tell": 1}, "mean_difference": -0.0733, "mean_absolute_difference_as_percent_of_the_mean_size": 0.8, "mean_absolute_difference_in_changes_between_members_as_percent_of_their_mean_size": 1.9}, "CCSD(T) against ωB97M-V": {"on_each_member's_sign": {"agree": 3, "disagree": 0}, "on_each_pair's_order": {"agree": 2, "disagree": 0, "too_close_to_tell": 1}, "mean_difference": 0.0733, "mean_absolute_difference_as_percent_of_the_mean_size": 0.8, "mean_absolute_difference_in_changes_between_members_as_percent_of_their_mean_size": 1.0}}}, {"quantity": "the adiabatic ionisation energy, in eV", "methods_and_checks": ["Single points in PySCF, in a triple-zeta basis with diffuse functions (quadruple zeta for CCSD(T)), on ωB97X-D3(BJ) structures, with a shared spin–orbit shift and, unless the value is vertical, zero-point energy. A member may never have been made. Each ion has the lowest form that any start reached. Other isomers weren't searched for, and may lie lower. The check that follows covers only the members that are marked as within it. On 34 measured adiabatic ionisation energies of main-group molecules (mostly small hydrides, halides and alkyls, and none of Ga, In, Sn or Zn), ωB97M-V is off by a mean of 0.16 eV (1.6%), which passes the limit of 3% that was set beforehand, as do its trends."], "members": [{"member": "PH2(tBu) (X = H)", "ωB97M-V": 8.59, "PBE0-D3(BJ)": 8.39, "r²SCAN-D4": 8.34, "B2GP-PLYP-D3(BJ)": 8.46, "CCSD(T)": 8.63}, {"member": "PMe2(tBu) (X = Me)", "ωB97M-V": 7.54, "PBE0-D3(BJ)": 7.3, "r²SCAN-D4": 7.25, "B2GP-PLYP-D3(BJ)": 7.42, "CCSD(T)": 7.59}, {"member": "P(tBu)Cl2 (X = Cl)", "ωB97M-V": 8.69, "PBE0-D3(BJ)": 8.47, "r²SCAN-D4": 8.38, "B2GP-PLYP-D3(BJ)": 8.58, "CCSD(T)": 8.73}], "agreement": {"margin": 0.05, "all methods": {"on_each_member's_sign": {"agree": 3, "disagree": 0}, "on_each_pair's_order": {"agree": 2, "disagree": 0, "too_close_to_tell": 1}}, "PBE0-D3(BJ) against ωB97M-V": {"on_each_member's_sign": {"agree": 3, "disagree": 0}, "on_each_pair's_order": {"agree": 3, "disagree": 0}, "mean_difference": -0.22, "mean_absolute_difference_as_percent_of_the_mean_size": 2.7, "mean_absolute_difference_in_changes_between_members_as_percent_of_their_mean_size": 3.5}, "r²SCAN-D4 against ωB97M-V": {"on_each_member's_sign": {"agree": 3, "disagree": 0}, "on_each_pair's_order": {"agree": 2, "disagree": 0, "too_close_to_tell": 1}, "mean_difference": -0.283, "mean_absolute_difference_as_percent_of_the_mean_size": 3.4, "mean_absolute_difference_in_changes_between_members_as_percent_of_their_mean_size": 5.2}, "B2GP-PLYP-D3(BJ) against ωB97M-V": {"on_each_member's_sign": {"agree": 3, "disagree": 0}, "on_each_pair's_order": {"agree": 3, "disagree": 0}, "mean_difference": -0.12, "mean_absolute_difference_as_percent_of_the_mean_size": 1.5, "mean_absolute_difference_in_changes_between_members_as_percent_of_their_mean_size": 1.7}, "CCSD(T) against ωB97M-V": {"on_each_member's_sign": {"agree": 3, "disagree": 0}, "on_each_pair's_order": {"agree": 3, "disagree": 0}, "mean_difference": 0.0433, "mean_absolute_difference_as_percent_of_the_mean_size": 0.5, "mean_absolute_difference_in_changes_between_members_as_percent_of_their_mean_size": 0.9}}}, {"quantity": "the peak of the total cross section for ionisation by electrons, in Å²", "methods_and_checks": ["The binary-encounter-Bethe (BEB) model, on PySCF's Hartree–Fock orbitals with its threshold moved to DFT's ionisation energy, or on G₀W₀'s levels from ωB97X-D3(BJ). Both have core potentials beyond Ne. On 13 measured peak cross sections of main-group molecules (etchants, CO2 and halides of Si, Ga, Ge and Sn), BEB on Hartree–Fock's levels is off by a mean of 1.54 Å² (20.6%), and it misses the limits that were set beforehand (20% in values, 50% in their differences, and 85% of those with the right sign). On those 13, BEB on G₀W₀'s levels is off by 22.7%, and misses the limits too. On 7 more (alcohols, oxides of nitrogen and C2H2), which are too few to judge, the two are off by 12.5% and 20.6%, or 16.1% and 19.5% with a rough value for SiMe4."], "members": [{"member": "PH2(tBu) (X = H)", "BEB on Hartree–Fock's levels": 14.8, "BEB on G₀W₀'s levels": 16.4}, {"member": "PMe2(tBu) (X = Me)", "BEB on Hartree–Fock's levels": 20.1, "BEB on G₀W₀'s levels": 22.5}, {"member": "P(tBu)Cl2 (X = Cl)", "BEB on Hartree–Fock's levels": 19.5, "BEB on G₀W₀'s levels": 22.0}], "agreement": {"BEB on G₀W₀'s levels against BEB on Hartree–Fock's levels": {"on_each_member's_sign": {"agree": 3, "disagree": 0}, "on_each_pair's_order": {"agree": 3, "disagree": 0}, "mean_difference": 2.17, "mean_absolute_difference_as_percent_of_the_mean_size": 11.9, "mean_absolute_difference_in_changes_between_members_as_percent_of_their_mean_size": 17.0}}}, {"quantity": "the mean static electronic polarisability, in Å³", "methods_and_checks": ["ωB97M-V without its VV10 term, in PySCF, with all electrons in x2c-TZVPPall and diffuse functions. The polarisability is the electronic part alone, from the dipole in small static fields. The check that follows covers only the members that are marked as within it. On 16 measured polarisabilities (of hydrides, halides, three metallocenes and OsO4), ωB97M-V is off by a mean of 0.31 Å³ (3.6%), which passes the limit of 6% that was set beforehand, as do its trends."], "members": [{"member": "PH2(tBu) (X = H)", "ωB97M-V": 11.8}, {"member": "PMe2(tBu) (X = Me)", "ωB97M-V": 15.5}, {"member": "P(tBu)Cl2 (X = Cl)", "ωB97M-V": 15.5}]}]}